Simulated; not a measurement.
{"formula": "Y2Si2O7", "space_group": "P2_1/c", "property": "electric field gradients and quadrupole couplings", "method": {"name": "r²SCAN", "program": "dft", "known_error": "In our tests on 74 crystals, 83 quadrupole couplings of various elements lay typically 10% from the measured ones, and within 25% four times in five, though small ones can be far off."}, "notes": ["The gradients are for atoms at rest. Vzz is the tensor's principal value of largest size. A coupling is the size of eQVzz/h, for the isotope's tabulated quadrupole moment Q (Stone, IAEA, INDC(NDS)-0833, 2021). A site's number counts its element's sites in the structure's order.", "The remaining notes are on the crystal's structure and ground state.", "The gap in r²SCAN is typically 20 to 30% too narrow, by our tests."], "structure": {"cell": {"a": 4.701, "b": 10.852, "c": 5.594, "beta": 96.08}, "sites": [["Y", "4e", 0.388, 0.1507, 0.5927], ["Si", "4e", 0.1404, 0.6118, 0.3566], ["O", "2a", 0, 0, 0], ["O", "4e", 0.1179, 0.2018, 0.2512], ["O", "4e", 0.2944, 0.5514, 0.1348], ["O", "4e", 0.3772, 0.6823, 0.5399]], "relaxed_in": "r²SCAN", "starting_structure": "a calculated one from the Materials Project"}, "values": {"sites": {"Y": {"Vzz_1e21_V_per_m2": 9.65, "asymmetry": 0.44}, "Si": {"Vzz_1e21_V_per_m2": 1.93, "asymmetry": 0.55}, "O1": {"Vzz_1e21_V_per_m2": 9.29, "asymmetry": 0.17, "Vzz_axis": "towards a neighbouring Si", "isotope": "17O", "quadrupole_coupling_size_MHz": 5.75, "highest_NQR_line_MHz": 1.71}, "O2": {"Vzz_1e21_V_per_m2": 5.21, "asymmetry": 0.47, "Vzz_axis": "towards a neighbouring Si", "isotope": "17O", "quadrupole_coupling_size_MHz": 3.23, "highest_NQR_line_MHz": 0.931}, "O3": {"Vzz_1e21_V_per_m2": 4.63, "asymmetry": 0.06, "Vzz_axis": "towards a neighbouring Si", "isotope": "17O", "quadrupole_coupling_size_MHz": 2.87, "highest_NQR_line_MHz": 0.86}, "O4": {"Vzz_1e21_V_per_m2": 5.19, "asymmetry": 0.51, "Vzz_axis": "towards a neighbouring Si", "isotope": "17O", "quadrupole_coupling_size_MHz": 3.21, "highest_NQR_line_MHz": 0.921}}}, "ground_state": {"method": "r²SCAN", "program": "dft", "energy_above_hull_meV_per_atom": 0, "magnetic_order": "none"}, "notes_on_the_results": {"notes": ["By Löwdin's projections, O1's p orbital along the axis of Vzz holds 1.59 electrons, and the two across it 1.82 each on average; O2's p orbital along the axis of Vzz holds 1.63 electrons, and the two across it 1.75 each on average; O4's p orbital along the axis of Vzz holds 1.62 electrons, and the two across it 1.76 each on average. These counts move charge from anions to cations, so they compare only between sites with like neighbours, and to about 0.03 electron. They can explain a change of tens of percent in a gradient, but no smaller one."]}, "run_times": {"this_property": ["r²SCAN single point with electric field gradients (22 atoms, 144 k-points): 4 s on 16 vCPUs (AMD EPYC).", "r²SCAN single point (22 atoms, 144 k-points): 19 s on 16 vCPUs (AMD EPYC).", "Together these used 6.1 vCPU-minutes."]}}